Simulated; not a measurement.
{"formula": "Mg2FeI6", "space_group": "C2/m", "property": "relaxed structure and formation energy", "method": {"name": "r²SCAN+U+rVV10 (U = 2.5 eV on Fe)", "program": "our DFT code", "known_error": "On oxides and halides with a U in our tests, it missed measured formation enthalpies by 0.03 eV per atom and volumes by 2% on average. Its competing phases and elements may have used any of our builds. Put on one zero, their energies agreed within 0.13 meV per atom in nine of ten, but about one magnetic run in fifty ended in another state."}, "notes": ["A learned potential took the relaxation's first steps, and DFT finished it. No distortion of lower symmetry was looked for, except any that an order of spins or orbitals brings, so the crystal may be unstable against one.", "The values with spin–orbit coupling rest on a further run, with no atom moved and the spins started along c. All the others leave it out. In our tests on six compounds, our DFT code and VASP differed by 0.01 eV per atom on average in the coupling's effect on the formation energy.", "The hull is built from a list of measured and predicted phases of these elements, in the same method. Most of those were relaxed by a learned potential and then loosely by DFT, which in a few left the potential's cell as it was.", "The energies of the metals with a U, and of O₂, F₂ and Cl₂, each have a shift that is fitted to measured formation enthalpies.", "A label such as I1 counts that element's sites, in the structure's order.", "The formation energy is relative to hcp Mg, Fe's fitted energy and solid I₂.", "Our list of phases has no other structure of this formula, so none was compared.", "Its gap is called direct or indirect in the zone of the magnetic cell, which is twice as large as the crystal's primitive cell and folds its bands.", "In our tests on five chlorides and bromides, the gap in r²SCAN with a U was up to 1.5 eV too narrow.", "With spin–orbit coupling a gap in r²SCAN+U+rVV10 is usually too narrow, so it needn't be nearer the real one than the gap without.", "r²SCAN+U+rVV10 can choose the wrong magnetic order, or give one to a crystal that really has none.", "With a U, an order of the d orbitals can distort a crystal far more than it really does."], "caution": "Some of these results are doubtful; see the notes after them.", "structure": {"cell": {"a": 7.162, "b": 12.336, "c": 6.855, "beta": 90.06}, "sites": [["Mg", "4g", 0, 0.3337, 0], ["Fe", "2a", 0, 0, 0], ["I", "4i", 0.3291, 0, 0.7586], ["I", "8j", 0.1643, 0.1639, 0.2414]], "relaxed_in": "r²SCAN+U+rVV10 (U = 2.5 eV on Fe)", "before_relaxation": {"source": "a calculated one from the Alexandria database", "space_group": "P-31m", "cell": {"a": 7.206, "c": 7.619}, "sites": [["Mg", "2c", "1/3", "2/3", 0], ["Fe", "1a", 0, 0, 0], ["I", "6k", 0.3246, 0, 0.2155]]}}, "values": {"formation_energy_eV_per_atom": -0.957, "energy_above_hull_meV_per_atom": 2, "band_gap_eV": 2.64, "gap_is_direct": false, "least_direct_gap_eV": 2.66, "density_g_per_cm3": 4.75, "volume_Å3_per_atom": 33.65, "magnetic_order": "antiferromagnetic", "kind_of_order_is_decided_in_this_method": true, "net_moment_μB_per_formula_unit": 0.0, "formation_energy_with_spin_orbit_eV_per_atom": -0.938, "band_gap_with_spin_orbit_eV": 2.39, "dimensions_of_bonding": 2, "is_polar": false, "nearest_neighbours_Å": {"Fe–I": 2.86, "Mg–I": 2.91}, "neighbours": {"Mg": "6 I (2 at 2.91 and 4 at 2.92 Å) [MgI₆ octahedron]", "Fe": "6 I (4 at 2.86 and 2 at 2.88 Å) [FeI₆ octahedron]", "I1": "1 Fe at 2.88 Å and 2 Mg at 2.91 Å", "I2": "1 Fe at 2.86 Å and 2 Mg at 2.92 Å"}, "lowest_mixture_of_other_formulas": [{"formula": "MgI2", "space_group": "P-3m1", "share_of_atoms": 0.667, "formation_energy_eV_per_atom": -1.223, "structure_is_from": "the Materials Project"}, {"formula": "FeI2", "space_group": "C2/m", "share_of_atoms": 0.333, "formation_energy_eV_per_atom": -0.431, "structure_is_from": "the Materials Project"}], "energy_above_that_mixture_meV_per_atom": 2}, "notes_on_the_results": {"notes": ["The crystal's structure is within 0.1 Å of space group P-31m.", "The crystal's relaxation began in space group P-31m with 9 atoms in the primitive cell, and didn't keep that symmetry.", "Through its 6 I, Mg shares edges with 3 Mg and 3 Fe. Through its 6 I, Fe shares edges with 6 Mg.", "The strongest bonds, judged by their lengths, form layers, and the shortest contact between those is I–I at 4.25 Å.", "Occupations of the d shells' natural orbitals, out of 1 for each spin, with U = 2.5 eV on Fe: Fe, majority 1.00 × 5 and minority 0.99, 0.16, 0.12, 0.02 × 2.", "The electrons with a U may settle in several states, and this is the lowest that a search found in this cell. The orbitals with a U have less symmetry than the starting structure, and the atoms were free to follow.", "Its band edges weren't searched for again with spin–orbit coupling, so its gap with that may be too wide."]}, "run_times": {"relaxation_and_ground_state": ["The learned potential PET-OMat, first guess at the structure, which DFT may not use (9 atoms): 12 s on 4 vCPUs (AMD EPYC).", "Our DFT code, r²SCAN+U+rVV10 single point (9 atoms, 48 k-points, spin-polarised): 65 s on 4 vCPUs (Intel Xeon).", "Our DFT code, r²SCAN+U+rVV10 search for the lowest filling of the orbitals, 3 runs (spin-polarised, light settings): from 58 s (9 atoms, 8 k-points) to 5.8 min (18 atoms, 4 k-points) on 4 vCPUs (Intel Xeon), summing to 12 min.", "Our DFT code, r²SCAN+U+rVV10 single point, 21 runs: from 8 s (9 atoms, 3×3×3 k-mesh, light settings) to 65 s (9 atoms, 48 k-points, spin-polarised) on 4 vCPUs, summing to 7.8 min.", "Our DFT code, r²SCAN+U+rVV10 single point, 5 runs (18 atoms, spin-polarised, light settings): from 9 s to 20 s (both of those: 32 k-points) on 16 vCPUs, summing to 74 s.", "Our DFT code, r²SCAN+U+rVV10 relaxation, 6 runs (spin-polarised): from 11 s (9 atoms, 32 k-points, 3 steps) to 45 s (18 atoms, 80 k-points, 2 steps) on 16 vCPUs (Intel Xeon), summing to 2.1 min.", "Our DFT code, r²SCAN+U+rVV10 single point with band energies, 4 runs (18 atoms, spin-polarised): from 33 s (12 k-points, bands at 14 k-points) to 2.1 min (80 k-points, bands at 15 k-points) on 16 vCPUs (Intel Xeon), summing to 5.4 min.", "Our DFT code, r²SCAN+U+rVV10+SOC single point with band energies (18 atoms, 12 k-points, bands at 14 k-points): 4.2 min on 16 vCPUs (Intel Xeon).", "Together these used 4.9 vCPU-hours."]}}